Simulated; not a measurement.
{"material": "amorphous Hf₆₇Mg₃₃ oxide", "nominal_atomic_percent": {"Hf": 25.09, "Mg": 12.36, "O": 62.55}, "how_its_cells_were_made": "The learned potential PET-MAD-S 1.6 cooled 6 melts of about 100 atoms (starting temperature 4100 to 4500 K) at 93 to 290 K/ps, with its pressure corrected to DFT's, to 45% of their starting temperature, and then to 300 K in a few ps. VASP, in r²SCAN+rVV10 without spin, then relaxed each glass's atoms and volume at 0 K. Springs kept the hot anions from pairing. So fast a quench leaves more disorder than a real glass has, and the composition may really crystallise or unmix.", "cells": 6, "density": {"method": "The volume that VASP's r²SCAN+rVV10 gave after the learned potential's quench.", "known_error": "It was 4% from the measured density (root mean square) in 45 oxide glasses and dense films.", "g_per_cm3": 8.0}, "thermal_conductivity": {"method": "Calculated by the harmonic theory of Allen and Feldman, in r²SCAN+rVV10 without spin, by our plane-wave PAW DFT code. That relaxed each cell's atoms again at its volume, to 0.003 eV/Å, and found its force constants by perturbation theory, at 500 eV and Γ. They were interpolated to 4×4×4 wavevectors, with the long-ranged forces of the Born charges. A mode's diffusivity sums its couplings to the others by the heat flux, and we gave that sum's delta function a Gaussian's standard deviation of 1.2 meV, which is four spacings of the lower half of the modes. The modes have Bose–Einstein statistics, and the structure is frozen at every temperature. Anharmonicity, the long free paths of sound waves, any electrons' heat and a film's interfaces are left out.", "known_error": "It usually reads low, and it failed its check on films. For about 55 bulk oxide glasses at room temperature, it gave a median 0.8 of the measured value, and 0.65 to 1.1 for eight in ten. About a quarter of those were measured as diffusivities, which we multiplied by our own heat capacities. For 19 oxide and nitride films the median was 0.8 too, but that range was 0.5 to 1.6, and it predicted the changes between one laboratory's films no better than assuming none. In–Zn and In–Ga–Zn oxides read 0.45 to 0.75, and no oxide of Hf or Zr could be checked. Other temperatures are nearly unchecked, and the cold values can be much lower still, as Si₃N₄'s was at 100 K.", "numerical_tests": "In tests on three to fourteen oxide cells each, other k-points, a higher cutoff or HSE06 moved the value at 300 K by under 2%. Twice the atoms moved Al₂O₃'s by 2%, and SiO₂'s by −1 ± 8%. VASP's force constants, with our own sum, agreed within 3% in two cells.", "cautions": ["Some of these results are doubtful; see the notes after them."], "at_300_k_w_per_m_k": 0.844, "its_standard_error_over_the_cells": 0.01, "by_cell_at_300_k_w_per_m_k": {"1": 0.786, "2": 0.866, "3": 0.867, "4": 0.857, "5": 0.852, "6": 0.836}, "thermal_diffusivity_at_300_k_mm2_per_s": 0.324, "by_temperature_w_per_m_k": {"100 K": 0.394, "150 K": 0.56, "200 K": 0.687, "250 K": 0.779, "300 K": 0.844, "400 K": 0.925, "500 K": 0.97, "600 K": 0.996}, "notes_on_the_results": {"cautions": ["In cells 2 and 4, some interpolated modes away from Γ are imaginary, and are left out."]}}, "minimum_thermal_conductivity": {"method": "Cahill and Pohl's formula, for comparison, with the speeds of sound from Voigt's averages of VASP's r²SCAN+rVV10 elastic constants. For those a learned potential proposed how the ions follow a strain.", "known_error": "For about 75 oxides and nitrides, the value at 300 K was a median 1.0 times the measured one, and 0.7 to 1.6 for eight in ten. Such cells' Young's moduli average about a fifth under the measured ones, so the speeds are probably a tenth low.", "longitudinal_and_transverse_speeds_km_per_s": [5.03, 2.63], "at_300_k_w_per_m_k": 0.97, "at_high_temperature_w_per_m_k": 1.1}, "thermodynamics": {"method": "Our harmonic sums over the same r²SCAN+rVV10 modes of our DFT code, at constant volume.", "known_error": "They weren't checked against measurements. They leave out anharmonicity, expansion, the glass transition and the configurational entropy.", "heat_capacity_j_per_g_k": {"100 K": 0.129, "150 K": 0.198, "200 K": 0.254, "250 K": 0.295, "300 K": 0.325, "400 K": 0.364, "500 K": 0.385, "600 K": 0.398}, "vibrational_entropy_at_300_k_j_per_k_and_mole_of_atoms": 19.3, "zero_point_energy_mev_per_atom": 68.6}, "vibrations": {"method": "Our sums over the same harmonic r²SCAN+rVV10 modes and Allen–Feldman diffusivities of our DFT code, with the cells pooled. A participation ratio is 1 where all atoms share a mode's energy equally.", "known_error": "They weren't checked against measurements. In four cells of various glasses, VASP's wavenumbers agreed within about 5 cm⁻¹ (root mean square). So small a cell describes the lowest band poorly, and overstates a localised mode's participation ratio.", "columns": ["per cent of the modes", "their mean diffusivity in mm²/s", "per cent of the conductivity at 300 K", "their mean participation ratio at Γ", "per cent of the infrared intensity at Γ, by the Born charges of every cell"], "by_wavenumber_per_cm": {"0 to 50": [1.6, 0.914, 5.9, 0.13, 0.2], "50 to 100": [7.0, 0.485, 13.8, 0.21, 0.7], "100 to 150": [9.3, 0.362, 13.3, 0.24, 1.4], "150 to 200": [8.4, 0.313, 10.1, 0.31, 3.1], "200 to 250": [7.5, 0.266, 7.4, 0.35, 5.3], "250 to 300": [7.1, 0.279, 7.0, 0.35, 11.1], "300 to 350": [7.8, 0.3, 7.8, 0.36, 13.6], "350 to 400": [7.9, 0.315, 7.8, 0.37, 15.1], "400 to 450": [7.9, 0.306, 7.0, 0.37, 12.4], "450 to 500": [7.5, 0.297, 6.0, 0.35, 11.4], "500 to 550": [6.9, 0.268, 4.6, 0.31, 8.9], "550 to 600": [6.1, 0.244, 3.4, 0.29, 6.6], "600 to 650": [4.5, 0.252, 2.3, 0.27, 3.9], "650 to 700": [3.4, 0.249, 1.5, 0.24, 1.9], "700 to 750": [3.5, 0.227, 1.3, 0.21, 2.1], "750 to 800": [2.3, 0.158, 0.5, 0.13, 1.2], "800 to 850": [1.1, 0.067, 0.1, 0.06, 0.7], "850 to 900": [0.2, 0.038, 0.0, 0.02, 0.4]}}, "dielectric_response": {"method": "Perturbation theory in r²SCAN+rVV10 by our DFT code, on a shifted 2×2×2 mesh, with the ions' part from the harmonic modes at Γ. One soft mode can dominate that part in a cell, so these are medians over every cell.", "known_error": "These weren't themselves checked against measurements. In 356 oxide cells both constants were a median 2% above those of a method in VASP, whose static constant erred by about 25% against measured oxides. That one was 1.6 to 1.8 times too high for five of nine films with much La or Zr, and only 0.4 to 0.6 of the four highest measured constants, those of Nb₂O₅, SrTa₂O₆, LaLuO₃ and a bismuth borate.", "electronic_dielectric_constant": 3.99, "static_dielectric_constant": 18.0, "mean_born_charges_e": {"Hf": 4.77, "Mg": 2.16, "O": -2.35}}, "notes_on_the_results": {"remarks": ["2 of the 6 melts showed Bragg peaks at first, and ended amorphous only when cooled again, faster."]}, "run_times": ["r²SCAN+rVV10 relaxation, perturbation theory with a field and Allen–Feldman sums in our DFT code, 6 runs (99 to 101 atoms): 633 to 876 s each on 16 vCPUs (AMD EPYC, Intel Xeon)."]}